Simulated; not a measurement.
{"formula": "Cu3Sn", "space_group": "Pmmn", "property": "pair of antisites", "of": {"defect": "Cu and Sn on each other's sites", "charge": 0}, "method": {"name": "r²SCAN supercell, relaxed in a fixed cell", "program": "dft", "known_error": "It wasn't checked against measurement; in seven tests a larger cell changed it by up to 0.34 eV, and may change it by more where the two atoms aren't neighbours or leave their sites."}, "notes": ["Two nearby atoms of unlike elements, from among Cu and Sn, were exchanged in a supercell of 64 atoms that repeats every 10.2 Å, and all atoms were relaxed in the fixed cell.", "An element's sites are numbered in the order in which the structure lists them.", "The values leave out spin–orbit coupling.", "The remaining notes are on the crystal's structure and ground state.", "r²SCAN puts grey tin, the reference for Sn, about 0.1 eV per atom too far below white tin, the metal (against the real difference in Mehl et al., arXiv:2010.07168). So a metal's formation energy can be about 0.1 eV too high for each Sn atom, as our fit to measured intermetallics also finds, with a wide scatter. That changes its energy above the hull only where elemental Sn is a competing phase."], "caution": "The crystal's structure or ground state is in some doubt; see the notes after the results.", "structure": {"origin_choice": 2, "cell": {"a": 4.288, "b": 5.46, "c": 4.792}, "sites": [["Cu", "2a", 0.25, 0.25, 0.201], ["Cu", "4e", 0.25, 0.503, 0.6553], ["Sn", "2b", 0.25, 0.75, 0.1578]], "relaxed_in": "r²SCAN", "starting_structure": "a calculated one from the Materials Project"}, "values": {"energy_to_exchange_two_nearby_atoms_eV": 1.11}, "ground_state": {"method": "r²SCAN", "program": "dft", "energy_above_hull_meV_per_atom": 32, "magnetic_order": "none"}, "notes_on_the_results": {"notes": ["The cheapest pair is Cu2–Sn (2.74 Å), whose exchange takes 1.11 eV.", "The mean distance to the atoms that were nearest to each site goes from 2.67 to 2.77 Å with Sn on Cu2's site (8 Cu and 3 Sn, which end at 2.57 to 3.09 Å) and from 2.73 to 2.66 Å with Cu on Sn's site (11 Cu and 1 Sn, which end at 2.47 to 2.97 Å). The distances that shorten by 0.4 Å or more, to under 3.6 Å, are 2 Cu–Sn from 3.78 to 3.36 Å.", "A learned potential (PET-OMat) gave DFT its first guesses, and found no other low minimum by pushing the atoms around this pair, leaving aside any in which it goes back. Also relaxed: Cu2–Sn (2.70 Å), 0.05 eV higher; Cu1–Sn (2.74 Å), 0.10 eV higher; Cu2–Sn (2.76 Å), 0.11 eV higher; Cu1–Sn (2.75 Å), 0.15 eV higher.", "The remaining notes are on the crystal's structure and ground state.", "Another structure of this formula, one from the Materials Project in space group P6_3/mmc, lies 5 meV per atom below the crystal."]}, "run_times": {"this_property": ["The learned potential PET-OMat, relaxations of a supercell with an antisite pair (64 atoms, 5 defect positions): 41 s on 16 vCPUs (Intel Xeon).", "r²SCAN relaxation in a fixed cell, 6 runs (64 atoms, 3×3×3 k-mesh, 4 steps): 89 s to 2.4 min each on 16 vCPUs (AMD EPYC), summing to 11 min.", "r²SCAN single point, 15 runs (64 atoms): from 2.4 min (3×3×3 k-mesh, spin-polarised) to 8.8 min (189 k-points) on 16 vCPUs, summing to 61 min.", "r²SCAN single point, 2 runs (8 atoms): 13 s (216 k-points) and 27 s (1,512 k-points) on 4 vCPUs (Intel Xeon).", "Together these used 19 vCPU-hours.", "Its runs, timed or not, include those on the perfect crystal."]}}